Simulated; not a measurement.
{"formula": "ZrTiI6", "space_group": "C2/m", "property": "orbital make-up of the electronic states", "method": {"name": "r²SCAN+U+rVV10 (U = 1.4 eV on Ti), with Löwdin's projections of the states", "program": "our DFT code", "known_error": "In our tests on eleven compounds of Cr to Ni, VASP's U, which acts on other orbitals than our DFT code's, gave the d states 1 to 9 points more of the valence edge, in one made the lowest empty state another band's, and moved the d states' centre up by up to 0.4 eV and the anion's p down by up to 0.6 in the five where those were compared, while another choice of orbitals often changes a share by 10 to 60% of itself."}, "notes": ["Our DFT code projects the states on free atoms' orbitals, made orthogonal by Löwdin's method, and our own script averages over energy, so counts and shares are approximate.", "A shell's centre is the mean energy of the middle 80% of its filled states, over all its element's atoms, and its marks are the means around their 10% and 90% points. Its count includes its share of the bonds, so a formally empty shell has one too.", "Energies are from the valence-band top, and states are counted down to −17 eV. A shell may have gaps between its marks, so its centre is a mean and needn't be a level. Weight in a distant band can pull a mark far out, and the centre too.", "The U lowers the filled states of the shell that it acts on and raises the empty ones, so these figures depend on its size.", "The shares of the highest filled and the lowest empty state are means over any states that are degenerate with them. Those within 0.3 eV can differ, since a flatter band nearby can outweigh that state.", "The rest of the states lies in shells that aren't named, such as most elements' outer s, or in no orbital, as between the atoms. Most metals' empty p shells aren't projected on, so their neighbours' counts and shares take in part of that weight.", "These states are calculated without spin–orbit coupling, which would split I 5p.", "The remaining notes are on the crystal's structure and ground state.", "In our tests on five chlorides and bromides, the gap in r²SCAN with a U was up to 1.5 eV too narrow.", "r²SCAN+U+rVV10 can choose the wrong magnetic order, or give one to a crystal that really has none.", "With a U, an order of the d orbitals can distort a crystal far more than it really does."], "caution": "The crystal's structure or ground state is in some doubt; see the notes after the results.", "structure": {"cell": {"a": 7.219, "b": 12.503, "c": 6.771, "beta": 90.21}, "sites": [["Zr", "2a", 0, 0, 0], ["Ti", "2c", 0, 0, 0.5], ["I", "4i", 0.323, 0, 0.2469], ["I", "8j", 0.1597, 0.1617, 0.751]], "relaxed_in": "r²SCAN+U+rVV10 (U = 1.4 eV on Ti)", "starting_structure": "a calculated one from the Open Quantum Materials Database"}, "values": {"filled_shells": {"Zr 4d": {"electrons_per_atom": 2.7, "centre_eV": null, "lower_mark_eV": null, "upper_mark_eV": -1.4}, "Ti 3d": {"electrons_per_atom": 2.7, "centre_eV": -1.28, "lower_mark_eV": -4.1, "upper_mark_eV": -0.1}, "I 5p": {"electrons_per_atom": 5.3, "centre_eV": -2.52, "lower_mark_eV": -4.0, "upper_mark_eV": -1.2}}, "shares_within_0.3_eV_of_the_valence_band_top_percent": {"Ti 3d": 67, "I 5p": 24, "Zr 4d": 7, "the rest": 1}, "shares_within_0.3_eV_of_the_conduction_band_bottom_percent": {"Zr 4d": 66, "I 5p": 21, "Ti 3d": 11, "the rest": 3}, "shares_of_the_highest_filled_state_percent": {"Ti 3d": 71, "I 5p": 27, "Zr 4d": 1, "the rest": 1}, "shares_of_the_lowest_empty_state_percent": {"Zr 4d": 68, "I 5p": 20, "Ti 3d": 9, "the rest": 3}}, "ground_state": {"method": "r²SCAN+U+rVV10", "program": "our DFT code", "energy_above_hull_meV_per_atom": 0, "magnetic_order": "antiferromagnetic"}, "notes_on_the_results": {"notes": ["Part of Zr 4d lies far down, among the s bands, which pull its lower mark down to −8.2 eV, and can pull its centre too, which comes out at −3.16 eV, so neither is given as a value.", "The remaining notes are on the crystal's structure and ground state.", "The crystal's structure is within 0.1 Å of space group P-31m.", "The crystal's relaxation began in space group P-31m with 8 atoms in the primitive cell, and didn't keep that symmetry.", "The electrons with a U may settle in several states, and this is the lowest that a search found in this cell."]}, "run_times": {"this_property": ["Our DFT code, r²SCAN+U+rVV10 single point with density of states (16 atoms, 48 k-points, 324-point k-mesh for the density of states, spin-polarised): 3.7 min on 16 vCPUs (Intel Xeon)."]}}